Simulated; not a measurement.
{"formula": "Ca3ZrSi2O9", "space_group": "P2_1/c", "property": "point defect", "of": {"defect": "La on Ca's site", "site": ["Ca", "4e", 0.1183, 0.1721, 0.0883]}, "method": {"name": "r²SCAN supercell at one k-point, searched from several starting structures in PBEsol, corrected for its size, and set against HSE06's band edges", "program": "VASP 6.6.1, with our DFT code for the band edges and the permittivity, and pydefect 0.10.1 for the correction"}, "notes": ["The remaining notes are on the crystal's structure and ground state.", "The gap in r²SCAN is typically 20 to 30% too narrow, by our tests."], "caution": "Some of these results are doubtful; see the notes after them.", "structure": {"cell": {"a": 7.374, "b": 10.181, "c": 10.425, "beta": 91.09}, "sites": [["Ca", "4e", 0.1183, 0.1721, 0.0883], ["Ca", "4e", 0.3646, 0.0788, 0.3871], ["Ca", "4e", 0.3732, 0.6955, 0.4003], ["Zr", "4e", 0.1228, 0.5643, 0.1149], ["Si", "4e", 0.1674, 0.6234, 0.6833], ["Si", "4e", 0.4017, 0.1352, 0.809], ["O", "4e", 0.0856, 0.0047, 0.2532], ["O", "4e", 0.095, 0.111, 0.511], ["O", "4e", 0.1063, 0.7363, 0.2436], ["O", "4e", 0.1418, 0.6191, 0.5308], ["O", "4e", 0.3061, 0.5002, 0.2631], ["O", "4e", 0.3425, 0.6083, 0.0154], ["O", "4e", 0.3557, 0.235, 0.2246], ["O", "4e", 0.3792, 0.1679, 0.9585], ["O", "4e", 0.3834, 0.6063, 0.7265]], "relaxed_in": "r²SCAN", "starting_structure": "a measured one from the Crystallography Open Database"}, "values": {"host_band_gap_eV": 6.33, "stable_charges": [1, 0, -1, -2], "transition_levels": [{"charges": "+1/0", "above_valence_band_eV": 5.44, "below_conduction_band_eV": 0.89}, {"charges": "0/-1", "above_valence_band_eV": 5.7, "below_conduction_band_eV": 0.63}, {"charges": "-1/-2", "above_valence_band_eV": 6.13, "below_conduction_band_eV": 0.2}], "formation_energy_with_fermi_level_at_valence_band_top_eV": {"+1": -3.96, "0": 1.48, "-1": 7.18, "-2": 13.32, "-3": 19.94}, "formation_energy_with_fermi_level_in_mid_gap_eV": -0.79, "growth_for_these_energies": {"favours_the_defect": "most", "chemical_potentials_from_elements_at_0_K_eV": {"La": -2.64, "Ca": -2.05}, "in_equilibrium_with": ["solid ZrO₂ from the Materials Project", "solid ZrSi from the Materials Project", "solid Ca₂Zr₇O₁₆ (structure by analogy)", "solid CaLa₄Si₃O₁₃ from the Materials Project"]}, "unpaired_electrons": {"+1": 0, "0": 1, "-1": 0, "-2": 1}, "capture_of_a_carrier": {"charge_before": 0, "captures": "hole", "zero_phonon_line_eV": 5.44, "relaxation_energy_eV": 1.24, "mean_phonon_energy_meV": 64, "huang_rhys_factor": 19.3, "classical_barrier_to_nonradiative_capture_eV": 3.57, "emission_peak_if_radiative_eV": 4.2, "emission_width_at_300_K_eV": 0.72}}, "ground_state": {"method": "r²SCAN", "program": "our DFT code", "energy_above_hull_meV_per_atom": 0, "magnetic_order": "none"}, "notes_on_the_results": {"notes": ["Charges from +1 to −3 were calculated, in a supercell of 120 atoms whose images lie 12.6 Å apart. There, at one mean-value k-point, away from Γ, VASP relaxed 21 defect structures with PBEsol, and then, with r²SCAN, the best at each charge that the defect held. A relaxation stops, often at its first step in the second functional, once it is predicted to gain under 4 meV more in the first or 8 meV in the second, and that gain is counted. One that runs out of steps may have up to 50 meV left. The size correction (after Kumagai and Oba) uses a static permittivity of 10.1 to 12.6 by axis. Of three sites it is on the one that is lowest at a charge of +1, by 0.02 and 0.06 eV in PBEsol. Its other charges were started only there, and on another site its levels may differ.", "Aligned by the mean electrostatic potential, HSE06's valence-band top lies 0.77 eV below r²SCAN's, and its conduction-band bottom 0.36 eV above r²SCAN's, whose gap is 5.21 eV with the supercell's settings. Unless it is said below, a deep level stays put while those edges move, so its depth changes by that edge's shift.", "At a charge of +1, it has 7 O at 2.38 to 2.75 Å, where Ca had 6 O at 2.32 to 2.52 Å. At a charge of 0, with one unpaired electron and 70% of the atoms' spin on one Zr, it has 7 O at 2.36 to 2.82 Å, where Ca had 6 O at 2.32 to 2.52 Å. At a charge of −1, it has 7 O at 2.38 to 2.79 Å, where Ca had 6 O at 2.32 to 2.52 Å, and lies 0.3 Å off the site. At a charge of −2, with one unpaired electron and 54% of the atoms' spin on one La and one Zr, it has 7 O at 2.38 to 2.84 Å, where Ca had 7 O at 2.32 to 3.03 Å, and lies 0.3 Å off the site, and one O atom has moved 0.7 Å off its site.", "At a charge of 0 the defect can capture a hole from the valence-band top, which frees 5.44 eV. The atoms then move, by 2.8 amu^½ Å in mass-weighted distance, and give 1.24 eV to phonons, so the emission peaks at 4.20 eV. Of that relaxation, 0.35 eV is the correction for the cell's size, mostly for the ions' polarisation beyond it. The motion and its forces are only those within the cell. By the forces that set off that motion, the phonons' mean energy is 64 meV, and so the Huang–Rhys factor is 19. That makes the band 0.66 eV wide at half its height in the cold, and 0.72 eV at 300 K. The two states' parabolas cross 3.6 eV up, which is the classical barrier to capture without light. Any error in HSE06's gap passes into these energies. Stiff modes rule the phonons' mean energy, so the Huang–Rhys factor is a lower bound. The hole is taken from its band's edge, though by this method it first traps itself in this crystal, by 0.93 eV, which would lower the zero-phonon line by as much. In our tests in GaN, this method's emission peaks were 0.15 to 0.9 eV too low.", "Where La has a partly filled d or f shell, its levels are less sure, since r²SCAN misplaces such a shell. That near the conduction-band bottom, and at so high a charge, (−1/−2) may not lie in the gap at all, given the error of the correction for the cell's size.", "O₂ is taken as no richer than at 1000 K and 1 bar, and all else is at 0 K. With the Fermi level less than 3.96 eV above the valence-band top its energy is below zero, so it would form until it had pushed the Fermi level back.", "At a charge of −3, where it isn't stable, the last carriers may be the band's own, which only so small a cell holds near the defect. The level (−1/−2) lies inside r²SCAN's own conduction band, and would leave the gap if it moved with that edge to HSE06's. By this method, the last electron at a charge of −1 and −2 is bound hardly more deeply, if at all, than one that traps itself in the perfect crystal, which gains 1.03 eV with its self-interaction avoided. So it may belong or pass to the host, and those charges may not be stable. This La has its usual valence at a charge of +1, so at −2 the last electrons may be trapped on the host's atoms beside it. Only the nearest neighbours are listed, so longer bonds may be left out. HSE06 often makes so wide a gap too narrow, by a few tenths of an eV or, in the widest, by over 2 eV, so levels may lie further from one edge or both than is given, and one just inside the true gap may be missed. The edges' error also passes into the formation energies of charged states, and of those with a shallow or localised carrier."], "on_the_method": {"known_error": "Twenty donors' levels were 0.15 eV from measured ones on average, but the seven deeper than 0.1 eV were 0.4 off and the worst 1.4; formation energies were 0.5 eV off for Schottky and Frenkel pairs, nearly all in halides, and a like calculation of neutral oxygen vacancies was 0.8 eV off."}}, "run_times": {"this_property": ["Our DFT code, r²SCAN single point (60 atoms, 12 k-points): 11 s on 16 vCPUs (AMD EPYC).", "Our DFT code, HSE06 single point with band energies (60 atoms, 12 k-points, bands at 4 k-points): 5.7 min on 32 vCPUs (AMD EPYC).", "Our DFT code, r²SCAN single point with band energies (60 atoms, 36 k-points, bands at 4 k-points): 20 s on 16 vCPUs (AMD EPYC).", "Our DFT code, r²SCAN DFPT Γ-point phonons, permittivity and Born charges with their ground state (60 atoms, 12 k-points, further k-points of its own for the field's response): 5.7 min on 16 vCPUs (AMD EPYC).", "pydefect, finite-size charge corrections, 24 runs: 2 to 5 s each on 4 vCPUs, summing to 72 s.", "Its runs, timed or not, include those on the perfect crystal, and any on an element, but not those behind its hull of competing phases."]}}